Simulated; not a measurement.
{"formula": "ZnHfO3", "space_group": "R-3c", "property": "electronic permittivity and Born charges", "method": {"name": "HSE06 perturbation theory, with the ions held, on the structure from r²SCAN", "program": "dft", "known_error": "In our tests of HSE06 on 19 crystals without moments, the electronic permittivity was typically 2% from the measured one, and at worst 35% too low."}, "notes": ["The indices and the reflectance, at normal incidence, hold well below the gap and above the vibrations, and the polarisability is by Clausius and Mossotti's relation. A single permittivity is a mean over directions, and the single index and the reflectance follow from the mean electronic permittivity. The principal indices are listed lowest first, and the birefringence is their spread.", "Tensors have x along a and y in the plane of a and b, and a Born tensor is that of the atom at its site's listed position, with a row for each direction of the field.", "The values leave out spin–orbit coupling.", "The remaining notes are on the crystal's structure and ground state.", "The gap in r²SCAN is typically 20 to 30% too narrow, by our tests."], "caution": "Some of these results are doubtful; see the notes after them.", "structure": {"cell": {"a": 5.321, "c": 14.444}, "sites": [["Zn", "6a", 0, 0, 0.25], ["Hf", "6b", 0, 0, 0], ["O", "18e", 0.3599, 0, 0.25]], "relaxed_in": "r²SCAN", "starting_structure": "a calculated one from the Open Quantum Materials Database"}, "values": {"electronic_permittivity": 4.09, "refractive_index": 2.02, "principal_refractive_indices": [1.994, 2.035, 2.035], "birefringence": 0.042, "reflectance_below_the_gap": 0.114, "electronic_polarisability_Å3_per_formula_unit": 7.15, "electronic_permittivity_tensor": [[4.14, 0, 0], [0, 4.14, 0], [0, 0, 3.98]], "born_charges_e": [{"site": "Zn", "mean": 2.19, "tensor": [[2.36, 0, 0], [0, 2.36, 0], [0, 0, 1.83]]}, {"site": "Hf", "mean": 5.5, "tensor": [[5.47, -0.21, 0], [0.21, 5.47, 0], [0, 0, 5.54]]}, {"site": "O", "mean": -2.56, "tensor": [[-2.26, 0, 0], [0, -2.96, -1.11], [0, -1.12, -2.46]]}]}, "ground_state": {"method": "r²SCAN", "program": "dft", "energy_above_hull_meV_per_atom": 79, "magnetic_order": "none"}, "notes_on_the_results": {"notes": ["The field's first k-mesh was too coarse, so HSE06's response is from a finer one.", "The structure's stability wasn't tested in HSE06. In r²SCAN a vibration at Γ is imaginary, at 42i cm⁻¹."]}, "run_times": {"this_property": ["HSE06 single point (10 atoms, 25 k-points): 6 s on 16 vCPUs (AMD EPYC).", "HSE06 DFPT permittivity and Born charges with their ground state, 2 runs (10 atoms): 1.7 min (25 k-points) and 2.6 min (108 k-points) on 16 vCPUs (AMD EPYC).", "Together these used 71 vCPU-minutes."]}}